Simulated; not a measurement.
{"formula": "Rb3U3Ge2O13", "space_group": "P-62c", "property": "orbital make-up of the electronic states", "method": {"name": "r²SCAN+U (U = 1 eV on uranium), with Löwdin's projections of the states", "program": "dft", "known_error": "We haven't tested it with a U on an f shell, and without a U another choice of orbitals often changes a share by 10 to 60% of itself, and typically moves a centre by 0.1 eV, or by 0.3 for an early metal's d and 0.7 for a metal's p."}, "notes": ["The DFT code projects the states on free atoms' orbitals, made orthogonal by Löwdin's method, and our own script averages over energy, so counts and shares are approximate.", "A shell's centre is the mean energy of the middle 80% of its filled states, over all its element's atoms, and its marks are the means around their 10% and 90% points. Its count includes its share of the bonds, so a formally empty shell has one too.", "What a shell has below the lowest energy that is counted, as in the 2s bands of N, O and F, is left out, so its count can be short.", "Energies are from the valence-band top, and states are counted down to −12 eV, or −17 for Rb 4p and Ge 4s. A shell may have gaps between its marks, so its centre is a mean and needn't be a level. Weight in a distant band can pull a mark far out, and the centre too.", "The U lowers the filled states of the shell that it acts on and raises the empty ones, so these figures depend on its size.", "In reality the 5f states of U are much changed by spin–orbit coupling and by correlation, which are left out, so their figures are only a rough guide.", "The shares of the highest filled and the lowest empty state are means over any states that are degenerate with them. Those within 0.3 eV can differ, since a flatter band nearby can outweigh that state.", "The rest of the states lies in shells that aren't named, such as most elements' outer s, or in no orbital, as between the atoms. Most metals' empty p shells aren't projected on, so their neighbours' counts and shares take in part of that weight.", "The d shell of U is wide enough to take in part of the neighbours' states, so its weight in the filled states can be too high.", "These states are calculated without spin–orbit coupling, which would split Rb 4p.", "The remaining notes are on the crystal's structure and ground state.", "The ground state's moments on uranium are the spins alone, without the orbital moments that spin–orbit coupling brings. The real moments on uranium, and their order, may be quite different, or they may vanish.", "In our tests on UO₂, CeO₂ and CeF₃, the gap in r²SCAN+U was about 1 to 3 eV too narrow (against the measured gaps in Chen and Kaltsoyannis, J. Phys. Chem. C 126, 11426, 2022; Lukens et al., Chemical Science, 2023; and Itoh et al., Journal of Luminescence, 2009).", "With spin–orbit coupling a gap in r²SCAN+U is usually too narrow, so it needn't be nearer the real one than the gap without.", "r²SCAN+U can choose the wrong magnetic order, or give one to a crystal that really has none."], "caution": "The crystal's structure or ground state is in some doubt; see the notes after the results.", "structure": {"cell": {"a": 9.844, "c": 8.46}, "sites": [["Rb", "6h", 0.4159, 0.028, 0.25], ["U", "6g", 0.7615, 0, 0], ["Ge", "4f", "1/3", "2/3", 0.043], ["O", "2c", "1/3", "2/3", 0.25], ["O", "6g", 0.1852, 0, 0], ["O", "6h", 0.0127, 0.7596, 0.25], ["O", "12i", 0.1776, 0.6875, 0.5222]], "relaxed_in": "r²SCAN+U (U = 1 eV on uranium)", "starting_structure": "a measured one from the Crystallography Open Database"}, "values": {"filled_shells": {"Rb 4p": {"electrons_per_atom": 6.0, "centre_eV": -10.01, "lower_mark_eV": -10.1, "upper_mark_eV": -9.9}, "U 6d": {"electrons_per_atom": 1.6, "centre_eV": -3.75, "lower_mark_eV": -5.7, "upper_mark_eV": -2.6}, "U 5f": {"electrons_per_atom": 2.5, "centre_eV": -1.52, "lower_mark_eV": -3.4, "upper_mark_eV": 0.0}, "Ge 4s": {"electrons_per_atom": 0.5, "centre_eV": -8.2, "lower_mark_eV": -10.2, "upper_mark_eV": -6.3}, "Ge 4p": {"electrons_per_atom": 1.0, "centre_eV": -5.09, "lower_mark_eV": -7.4, "upper_mark_eV": -3.1}, "O 2p": {"electrons_per_atom": 4.8, "centre_eV": -2.95, "lower_mark_eV": -5.4, "upper_mark_eV": -1.6}}, "shares_within_0.3_eV_of_the_valence_band_top_percent": {"U 5f": 99}, "shares_within_0.3_eV_of_the_conduction_band_bottom_percent": {"U 5f": 90, "O 2p": 4, "U 6d": 1, "Ge 4s": 1, "the rest": 4}, "shares_of_the_highest_filled_state_percent": {"U 5f": 99, "O 2p": 1}, "shares_of_the_lowest_empty_state_percent": {"U 5f": 87, "O 2p": 5, "Ge 4s": 1, "U 6d": 1, "the rest": 7}}, "ground_state": {"method": "r²SCAN+U", "program": "dft", "energy_above_hull_meV_per_atom": 0, "magnetic_order": "antiferromagnetic"}, "notes_on_the_results": {"notes": ["The highest energy at which Rb 4p holds most of the states is −9.90 eV, and the next band begins 0.70 eV above that.", "The remaining notes are on the crystal's structure and ground state.", "The electrons with a U may settle in several states, and this is the lowest that a search found in this cell.", "The ground state's band edges weren't searched for again with spin–orbit coupling, so its gap with that may be too wide."]}, "run_times": {"this_property": ["r²SCAN+U single point with density of states (42 atoms, 3×3×3 k-mesh, 7×7×7 k-mesh for the density of states, spin-polarised): 14 min on 16 vCPUs (AMD EPYC)."]}}